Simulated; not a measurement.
{"series": "NH₂, at the dangling bond that H160 leaves in a stack of Si₃N₄ on the polar faces of Al₀.₂₅Ga₀.₇₅N, and in stacks of the same bonding, by the channel's share of Al", "what_changes": "the channel's share of Al", "about": "These values are gathered from the members' own records, and the series may have further members that aren't given here. A pair of members is compared in the methods that have both. The methods disagree on it if two put it in opposite orders, each by more than any stated margin, and it's otherwise too close to tell if one is within that margin. Signs are counted likewise. A percentage is null where the mean size is within the margin. Agreement between methods doesn't show that they're right.", "quantities": [{"quantity": "the binding energy against the free atoms or radicals, in eV, with the Fermi level at mid-gap in the material that each member names", "methods_and_checks": [{"for": ["0%: a dangling bond on Ga, backed by three N, with GaN"], "about": "Plane-wave PAW DFT, with waves that fade out about a cutoff of 510 eV and end at 561, the one k-point (¼, ¼, ¼) and 0.01 eV of Gaussian smearing. The meta-GGA r²SCAN and the screened hybrid HSE06 each relaxed all the atoms, at a fixed lattice. The learned potential PET-MAD proposed the forms. Each defect is in its lowest held charge, and a group such as OH is whole unless a note says otherwise. A layer's band edges are calculated apart, in the same functional on a k-mesh, and lined up by the potential at its inner atoms. They are the bulk material's, and lack a thin layer's confinement, though a monolayer's are those of the lone sheet. A crystal's have r²SCAN's shift from spin–orbit coupling, which nothing else has, and a glass's lie in the tails of its bands. Against 10 measured activation energies of H₂'s reaction with dangling bonds and of the H's loss, with zero-point terms, HSE06 was 0.35 eV off on average (16% of their size). That missed our marks, but beat predicting no change between like cases. The others' mean misses were: HISS 0.36 eV (17%), r²SCAN 0.39 eV (18%). At the Si and Ge of a channel, its barriers counted from H₂ in the gas were on average 0.33 eV too low (21%), and its energies to free an H atom 0.48 eV too high (18%). Some of the measured barriers count from H₂ dissolved in the oxide, which could move that first error by 0.1 eV (6%) either way. Those are all in Si, SiGe, SiC or SiO₂, and no other material's, passivant's or step's energy was checked. r²SCAN's anharmonic X–H stretches were on average 2.6% from 12 measured ones, some of them on free surfaces. That failed our check, as it did no better between like cases than predicting no change. Against 10 measured levels of dangling bonds at Si and SiC under SiO₂, HSE06 was 0.58 eV off on average (28% of the gap). That failed our check, as it did no better between like cases than predicting no change. On Si its +1/0 levels were on average 0.31 eV too low (28%), and its 0/−1 levels 0.13 eV too high (12%). On SiC those of a C adatom over a second-layer C, which may not be the measured centre, were 2.01 eV too high (62%). On the hollow site, which was tried afterwards, its +1/0 level was 0.43 eV too low (13%), and its 0/−1 level 0.92 eV too high (28%). Against 46 measured levels of main-group defects in bulk crystals, placed in the middle of such stacks' channels, HSE06 gave a value for 43, and was 0.13 eV off on average (7% of the gap). That missed our marks, but beat predicting no change between like cases. Against 24 measured levels of transition metals placed likewise, HSE06 was 0.18 eV off on average (13% of the gap). That passed our check. Against 9 measured levels in insulators, which are less surely assigned, HSE06 gave a value for 7, and was 0.54 eV off on average (8% of the insulator's calculated gap), mostly too low. That missed our marks, but beat predicting no change between like cases. Against 36 measured valence offsets at insulators, HSE06 was 0.73 eV off on average (36% of their size), mostly too low. That missed our marks, but beat predicting no change between like cases. HSE06's isotropic hyperfine couplings were a median of 22% from 9 measured ones. That missed our marks, but beat predicting no change between like cases. For Si₃N₄ on the polar faces of GaN, the HSE06 barrier for holes from amorphous Si₃N₄ into GaN, at its (0001) face, is 0.10 eV (23%) over the median of 4 laboratories' measurements, which span 1.6 eV. For Si₃N₄ on the polar faces of GaN, the HSE06 barrier for holes from GaN into amorphous Si₃N₄, at its (000-1) face, is 0.51 eV (11% of the latter layer's calculated gap) under the median of 2 laboratories' measurements. At the nitride's K centre (a dangling bond on Si with three N behind it), HSE06 had the neutral's spin on that Si, as measured, at 6 of 6 sites, and the measured negative U at 2 of 6 sites (with no value at 1). The mean of its two levels was 1.22 eV too low (27% of the gap). This is no independent check. "}, {"for": ["25%: a dangling bond on Ga, backed by three N, with Al₀.₂₅Ga₀.₇₅N"], "about": "Plane-wave PAW DFT, with waves that fade out about a cutoff of 510 eV and end at 561, the one k-point (¼, ¼, ¼) and 0.01 eV of Gaussian smearing. The meta-GGA r²SCAN and the screened hybrid HSE06 each relaxed all the atoms, at a fixed lattice. The learned potential PET-MAD proposed the forms. Each defect is in its lowest held charge, and a group such as OH is whole unless a note says otherwise. A layer's band edges are calculated apart, in the same functional on a k-mesh, and lined up by the potential at its inner atoms. They are the bulk material's, and lack a thin layer's confinement, though a monolayer's are those of the lone sheet. A crystal's have r²SCAN's shift from spin–orbit coupling, which nothing else has, and a glass's lie in the tails of its bands. Against 10 measured activation energies of H₂'s reaction with dangling bonds and of the H's loss, with zero-point terms, HSE06 was 0.35 eV off on average (16% of their size). That missed our marks, but beat predicting no change between like cases. The others' mean misses were: HISS 0.36 eV (17%), r²SCAN 0.39 eV (18%). At the Si and Ge of a channel, its barriers counted from H₂ in the gas were on average 0.33 eV too low (21%), and its energies to free an H atom 0.48 eV too high (18%). Some of the measured barriers count from H₂ dissolved in the oxide, which could move that first error by 0.1 eV (6%) either way. Those are all in Si, SiGe, SiC or SiO₂, and no other material's, passivant's or step's energy was checked. r²SCAN's anharmonic X–H stretches were on average 2.6% from 12 measured ones, some of them on free surfaces. That failed our check, as it did no better between like cases than predicting no change. Against 10 measured levels of dangling bonds at Si and SiC under SiO₂, HSE06 was 0.58 eV off on average (28% of the gap). That failed our check, as it did no better between like cases than predicting no change. On Si its +1/0 levels were on average 0.31 eV too low (28%), and its 0/−1 levels 0.13 eV too high (12%). On SiC those of a C adatom over a second-layer C, which may not be the measured centre, were 2.01 eV too high (62%). On the hollow site, which was tried afterwards, its +1/0 level was 0.43 eV too low (13%), and its 0/−1 level 0.92 eV too high (28%). Against 46 measured levels of main-group defects in bulk crystals, placed in the middle of such stacks' channels, HSE06 gave a value for 43, and was 0.13 eV off on average (7% of the gap). That missed our marks, but beat predicting no change between like cases. Against 24 measured levels of transition metals placed likewise, HSE06 was 0.18 eV off on average (13% of the gap). That passed our check. Against 9 measured levels in insulators, which are less surely assigned, HSE06 gave a value for 7, and was 0.54 eV off on average (8% of the insulator's calculated gap), mostly too low. That missed our marks, but beat predicting no change between like cases. Against 36 measured valence offsets at insulators, HSE06 was 0.73 eV off on average (36% of their size), mostly too low. That missed our marks, but beat predicting no change between like cases. HSE06's isotropic hyperfine couplings were a median of 22% from 9 measured ones. That missed our marks, but beat predicting no change between like cases. For Si₃N₄ on the polar faces of Al₀.₂₅Ga₀.₇₅N, the HSE06 barrier for holes from Al₀.₂₅Ga₀.₇₅N into amorphous Si₃N₄, at its (0001) face, is 0.83 eV (19% of the latter layer's calculated gap) under one laboratory's measurement. For Si₃N₄ on the polar faces of Al₀.₂₅Ga₀.₇₅N, the HSE06 barrier for electrons from Al₀.₂₅Ga₀.₇₅N into amorphous Si₃N₄, at its (0001) face, is 0.70 eV (94%) over one laboratory's measurement. At the nitride's K centre (a dangling bond on Si with three N behind it), HSE06 had the neutral's spin on that Si, as measured, at 6 of 6 sites, and the measured negative U at 2 of 6 sites (with no value at 1). The mean of its two levels was 1.22 eV too low (27% of the gap). This is no independent check. "}], "members": [{"member": "0%: a dangling bond on Ga, backed by three N, with GaN", "note": "At mid-gap HSE06 has the charge +1 when bare, and 0 with the passivant. The stack was built round an H atom at this site, so a larger passivant may have less room than one that was there as the insulator grew. In HSE06 the passivant isn't only a cap, as it also bonds to other atoms: in charge 0, Si201. Such a charge's energies aren't those of one bond. Bare: In HSE06's charge −1 every held start rebonded, so that the defect left the site at which it was made, or spread into the glass. A level to a charge that stayed includes that rearrangement, which needn't be undone when the carrier returns.", "HSE06": 3.49, "HISS": 3.63, "r²SCAN": 3.81}, {"member": "25%: a dangling bond on Ga, backed by three N, with Al₀.₂₅Ga₀.₇₅N", "note": "At mid-gap HSE06 has the charge +1 when bare, and 0 with the passivant. The stack was built round an H atom at this site, so a larger passivant may have less room than one that was there as the insulator grew. In HSE06 the passivant isn't only a cap, as it also bonds to other atoms: in charge +2, +1 and 0, Si201. Such a charge's energies aren't those of one bond. Bare: In HSE06's charge −1 every held start rebonded, so that the defect left the site at which it was made, or spread into the glass. A level to a charge that stayed includes that rearrangement, which needn't be undone when the carrier returns. ", "HSE06": 3.54, "HISS": 3.67, "r²SCAN": 3.88}], "agreement": {"margin": 0.05, "all methods": {"on_each_member's_sign": {"agree": 2, "disagree": 0}, "on_each_pair's_order": {"agree": 0, "disagree": 0, "too_close_to_tell": 1}}, "HISS against HSE06": {"on_each_member's_sign": {"agree": 2, "disagree": 0}, "on_each_pair's_order": {"agree": 0, "disagree": 0, "too_close_to_tell": 1}, "mean_difference": 0.135, "mean_absolute_difference_as_percent_of_the_mean_size": 3.8, "mean_absolute_difference_in_changes_between_members_as_percent_of_their_mean_size": null}, "r²SCAN against HSE06": {"on_each_member's_sign": {"agree": 2, "disagree": 0}, "on_each_pair's_order": {"agree": 0, "disagree": 0, "too_close_to_tell": 1}, "mean_difference": 0.33, "mean_absolute_difference_as_percent_of_the_mean_size": 9.4, "mean_absolute_difference_in_changes_between_members_as_percent_of_their_mean_size": null}}}, {"quantity": "the energy that passivation takes up, in eV, with atoms exchanged with their elements and the Fermi level at mid-gap in the material that each member names", "methods_and_checks": [{"for": ["0%: a dangling bond on Ga, backed by three N, with GaN"], "about": "Plane-wave PAW DFT, with waves that fade out about a cutoff of 510 eV and end at 561, the one k-point (¼, ¼, ¼) and 0.01 eV of Gaussian smearing. The meta-GGA r²SCAN and the screened hybrid HSE06 each relaxed all the atoms, at a fixed lattice. The learned potential PET-MAD proposed the forms. Each defect is in its lowest held charge, and a group such as OH is whole unless a note says otherwise. A layer's band edges are calculated apart, in the same functional on a k-mesh, and lined up by the potential at its inner atoms. They are the bulk material's, and lack a thin layer's confinement, though a monolayer's are those of the lone sheet. A crystal's have r²SCAN's shift from spin–orbit coupling, which nothing else has, and a glass's lie in the tails of its bands. Against 10 measured activation energies of H₂'s reaction with dangling bonds and of the H's loss, with zero-point terms, HSE06 was 0.35 eV off on average (16% of their size). That missed our marks, but beat predicting no change between like cases. The others' mean misses were: HISS 0.36 eV (17%), r²SCAN 0.39 eV (18%). At the Si and Ge of a channel, its barriers counted from H₂ in the gas were on average 0.33 eV too low (21%), and its energies to free an H atom 0.48 eV too high (18%). Some of the measured barriers count from H₂ dissolved in the oxide, which could move that first error by 0.1 eV (6%) either way. Those are all in Si, SiGe, SiC or SiO₂, and no other material's, passivant's or step's energy was checked. r²SCAN's anharmonic X–H stretches were on average 2.6% from 12 measured ones, some of them on free surfaces. That failed our check, as it did no better between like cases than predicting no change. Against 10 measured levels of dangling bonds at Si and SiC under SiO₂, HSE06 was 0.58 eV off on average (28% of the gap). That failed our check, as it did no better between like cases than predicting no change. On Si its +1/0 levels were on average 0.31 eV too low (28%), and its 0/−1 levels 0.13 eV too high (12%). On SiC those of a C adatom over a second-layer C, which may not be the measured centre, were 2.01 eV too high (62%). On the hollow site, which was tried afterwards, its +1/0 level was 0.43 eV too low (13%), and its 0/−1 level 0.92 eV too high (28%). Against 46 measured levels of main-group defects in bulk crystals, placed in the middle of such stacks' channels, HSE06 gave a value for 43, and was 0.13 eV off on average (7% of the gap). That missed our marks, but beat predicting no change between like cases. Against 24 measured levels of transition metals placed likewise, HSE06 was 0.18 eV off on average (13% of the gap). That passed our check. Against 9 measured levels in insulators, which are less surely assigned, HSE06 gave a value for 7, and was 0.54 eV off on average (8% of the insulator's calculated gap), mostly too low. That missed our marks, but beat predicting no change between like cases. Against 36 measured valence offsets at insulators, HSE06 was 0.73 eV off on average (36% of their size), mostly too low. That missed our marks, but beat predicting no change between like cases. HSE06's isotropic hyperfine couplings were a median of 22% from 9 measured ones. That missed our marks, but beat predicting no change between like cases. For Si₃N₄ on the polar faces of GaN, the HSE06 barrier for holes from amorphous Si₃N₄ into GaN, at its (0001) face, is 0.10 eV (23%) over the median of 4 laboratories' measurements, which span 1.6 eV. For Si₃N₄ on the polar faces of GaN, the HSE06 barrier for holes from GaN into amorphous Si₃N₄, at its (000-1) face, is 0.51 eV (11% of the latter layer's calculated gap) under the median of 2 laboratories' measurements. At the nitride's K centre (a dangling bond on Si with three N behind it), HSE06 had the neutral's spin on that Si, as measured, at 6 of 6 sites, and the measured negative U at 2 of 6 sites (with no value at 1). The mean of its two levels was 1.22 eV too low (27% of the gap). This is no independent check. "}, {"for": ["25%: a dangling bond on Ga, backed by three N, with Al₀.₂₅Ga₀.₇₅N"], "about": "Plane-wave PAW DFT, with waves that fade out about a cutoff of 510 eV and end at 561, the one k-point (¼, ¼, ¼) and 0.01 eV of Gaussian smearing. The meta-GGA r²SCAN and the screened hybrid HSE06 each relaxed all the atoms, at a fixed lattice. The learned potential PET-MAD proposed the forms. Each defect is in its lowest held charge, and a group such as OH is whole unless a note says otherwise. A layer's band edges are calculated apart, in the same functional on a k-mesh, and lined up by the potential at its inner atoms. They are the bulk material's, and lack a thin layer's confinement, though a monolayer's are those of the lone sheet. A crystal's have r²SCAN's shift from spin–orbit coupling, which nothing else has, and a glass's lie in the tails of its bands. Against 10 measured activation energies of H₂'s reaction with dangling bonds and of the H's loss, with zero-point terms, HSE06 was 0.35 eV off on average (16% of their size). That missed our marks, but beat predicting no change between like cases. The others' mean misses were: HISS 0.36 eV (17%), r²SCAN 0.39 eV (18%). At the Si and Ge of a channel, its barriers counted from H₂ in the gas were on average 0.33 eV too low (21%), and its energies to free an H atom 0.48 eV too high (18%). Some of the measured barriers count from H₂ dissolved in the oxide, which could move that first error by 0.1 eV (6%) either way. Those are all in Si, SiGe, SiC or SiO₂, and no other material's, passivant's or step's energy was checked. r²SCAN's anharmonic X–H stretches were on average 2.6% from 12 measured ones, some of them on free surfaces. That failed our check, as it did no better between like cases than predicting no change. Against 10 measured levels of dangling bonds at Si and SiC under SiO₂, HSE06 was 0.58 eV off on average (28% of the gap). That failed our check, as it did no better between like cases than predicting no change. On Si its +1/0 levels were on average 0.31 eV too low (28%), and its 0/−1 levels 0.13 eV too high (12%). On SiC those of a C adatom over a second-layer C, which may not be the measured centre, were 2.01 eV too high (62%). On the hollow site, which was tried afterwards, its +1/0 level was 0.43 eV too low (13%), and its 0/−1 level 0.92 eV too high (28%). Against 46 measured levels of main-group defects in bulk crystals, placed in the middle of such stacks' channels, HSE06 gave a value for 43, and was 0.13 eV off on average (7% of the gap). That missed our marks, but beat predicting no change between like cases. Against 24 measured levels of transition metals placed likewise, HSE06 was 0.18 eV off on average (13% of the gap). That passed our check. Against 9 measured levels in insulators, which are less surely assigned, HSE06 gave a value for 7, and was 0.54 eV off on average (8% of the insulator's calculated gap), mostly too low. That missed our marks, but beat predicting no change between like cases. Against 36 measured valence offsets at insulators, HSE06 was 0.73 eV off on average (36% of their size), mostly too low. That missed our marks, but beat predicting no change between like cases. HSE06's isotropic hyperfine couplings were a median of 22% from 9 measured ones. That missed our marks, but beat predicting no change between like cases. For Si₃N₄ on the polar faces of Al₀.₂₅Ga₀.₇₅N, the HSE06 barrier for holes from Al₀.₂₅Ga₀.₇₅N into amorphous Si₃N₄, at its (0001) face, is 0.83 eV (19% of the latter layer's calculated gap) under one laboratory's measurement. For Si₃N₄ on the polar faces of Al₀.₂₅Ga₀.₇₅N, the HSE06 barrier for electrons from Al₀.₂₅Ga₀.₇₅N into amorphous Si₃N₄, at its (0001) face, is 0.70 eV (94%) over one laboratory's measurement. At the nitride's K centre (a dangling bond on Si with three N behind it), HSE06 had the neutral's spin on that Si, as measured, at 6 of 6 sites, and the measured negative U at 2 of 6 sites (with no value at 1). The mean of its two levels was 1.22 eV too low (27% of the gap). This is no independent check. "}], "members": [{"member": "0%: a dangling bond on Ga, backed by three N, with GaN", "note": "At mid-gap HSE06 has the charge +1 when bare, and 0 with the passivant. The stack was built round an H atom at this site, so a larger passivant may have less room than one that was there as the insulator grew. In HSE06 the passivant isn't only a cap, as it also bonds to other atoms: in charge 0, Si201. Such a charge's energies aren't those of one bond. Bare: In HSE06's charge −1 every held start rebonded, so that the defect left the site at which it was made, or spread into the glass. A level to a charge that stayed includes that rearrangement, which needn't be undone when the carrier returns.", "HSE06": -2.01, "HISS": -2.28, "r²SCAN": -2.32}, {"member": "25%: a dangling bond on Ga, backed by three N, with Al₀.₂₅Ga₀.₇₅N", "note": "At mid-gap HSE06 has the charge +1 when bare, and 0 with the passivant. The stack was built round an H atom at this site, so a larger passivant may have less room than one that was there as the insulator grew. In HSE06 the passivant isn't only a cap, as it also bonds to other atoms: in charge +2, +1 and 0, Si201. Such a charge's energies aren't those of one bond. Bare: In HSE06's charge −1 every held start rebonded, so that the defect left the site at which it was made, or spread into the glass. A level to a charge that stayed includes that rearrangement, which needn't be undone when the carrier returns. ", "HSE06": -2.06, "HISS": -2.32, "r²SCAN": -2.4}], "agreement": {"margin": 0.05, "all methods": {"on_each_member's_sign": {"agree": 2, "disagree": 0}, "on_each_pair's_order": {"agree": 0, "disagree": 0, "too_close_to_tell": 1}}, "HISS against HSE06": {"on_each_member's_sign": {"agree": 2, "disagree": 0}, "on_each_pair's_order": {"agree": 0, "disagree": 0, "too_close_to_tell": 1}, "mean_difference": -0.265, "mean_absolute_difference_as_percent_of_the_mean_size": 13.0, "mean_absolute_difference_in_changes_between_members_as_percent_of_their_mean_size": 20.0}, "r²SCAN against HSE06": {"on_each_member's_sign": {"agree": 2, "disagree": 0}, "on_each_pair's_order": {"agree": 0, "disagree": 0, "too_close_to_tell": 1}, "mean_difference": -0.325, "mean_absolute_difference_as_percent_of_the_mean_size": 16.0, "mean_absolute_difference_in_changes_between_members_as_percent_of_their_mean_size": 60.0}}}]}